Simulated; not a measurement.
{"formula": "YbIrSb", "space_group": "Pnma", "property": "orbital make-up of the electronic states", "method": {"name": "r²SCAN, with Löwdin's projections of the states", "program": "our DFT code", "known_error": "In our tests on 61 crystals, our DFT code and VASP agreed within 0.05 eV on a centre and 1 point on a share nine times in ten, but another choice of orbitals often changes a share by 10 to 60% of itself, and typically moves a centre by 0.1 eV, or by 0.3 for an early metal's d and 0.7 for a metal's p."}, "notes": ["Our DFT code projects the states on free atoms' orbitals, made orthogonal by Löwdin's method, and our own script averages over energy, so counts and shares are approximate.", "A shell's centre is the mean energy of the middle 80% of its filled states, over all its element's atoms, and its marks are the means around their 10% and 90% points. Its count includes its share of the bonds, so a formally empty shell has one too.", "Energies are from the Fermi level, and states are counted down to −12 eV, or −17 for Yb 5d, Sb 5s and Sb 5p. A shell may have gaps between its marks, so its centre is a mean and needn't be a level. Weight in a distant band can pull a mark far out, and the centre too.", "Densities of states are of both spins, and are converged to about 5%, except beside narrow peaks and in dips. Those at the Fermi level are averaged over about 0.1 eV, so beside a steep edge they take in its tail.", "The rest of the states lies in shells that aren't named, such as most elements' outer s, or in no orbital, as between the atoms. Most metals' empty p shells aren't projected on, so their neighbours' counts and shares take in part of that weight.", "The d shell of Yb is wide enough to take in part of the neighbours' states, so its weight in the filled states and at the Fermi level can be too high.", "These states are calculated without spin–orbit coupling, which would split Ir 5d, Sb 5p and Yb 4f.", "The remaining notes are on the crystal's structure and ground state.", "r²SCAN binds trivalent Yb too weakly, by about 0.6 eV for each Yb atom beyond its usual error, and divalent YbCl₂ by 0.4, in our tests against measurement. It also puts Yb's filled 4f levels too high, which narrows the gap of a compound of divalent Yb or closes it."], "caution": "The crystal's structure or ground state is in some doubt; see the notes after the results.", "values": {"filled_shells": {"Yb 5d": {"electrons_per_atom": 2.0, "centre_eV": null, "lower_mark_eV": null, "upper_mark_eV": -0.5}, "Yb 4f": {"electrons_per_atom": 13.6, "centre_eV": -0.57, "lower_mark_eV": -0.9, "upper_mark_eV": -0.3}, "Ir 5d": {"electrons_per_atom": 8.2, "centre_eV": -2.56, "lower_mark_eV": -4.6, "upper_mark_eV": -0.9}, "Sb 5s": {"electrons_per_atom": 1.3, "centre_eV": -10.39, "lower_mark_eV": -11.3, "upper_mark_eV": -6.3}, "Sb 5p": {"electrons_per_atom": 3.3, "centre_eV": -4.0, "lower_mark_eV": -5.9, "upper_mark_eV": -0.8}}, "states_at_the_fermi_level_per_eV_per_atom": 1.48, "mean_states_per_eV_per_atom_in_ranges_from_the_fermi_level": {"−1.5 to 0 eV": 3.63, "−0.3 to 0 eV": 2.16, "0 to 0.3 eV": 0.74, "0 to 1.5 eV": 0.41}, "shares_at_the_fermi_level_percent": {"Yb 4f": 69, "Ir 5d": 12, "Yb 5d": 8, "Sb 5p": 7, "Sb 5s": 1, "the rest": 3}, "states_at_the_fermi_level_per_eV_per_atom_of_its_element": {"Yb 5d": 0.37, "Yb 4f": 3.06, "Ir 5d": 0.52, "Sb 5s": 0.032, "Sb 5p": 0.33}}, "structure": {"cell": {"a": 7.158, "b": 4.539, "c": 7.771}, "sites": [["Yb", "4c", 0.0129, 0.25, 0.1956], ["Ir", "4c", 0.2965, 0.25, 0.9106], ["Sb", "4c", 0.1813, 0.25, 0.5866]], "relaxed_in": "r²SCAN", "starting_structure": "a calculated one from the Materials Project"}, "ground_state": {"method": "r²SCAN", "program": "our DFT code", "energy_above_hull_meV_per_atom": 0, "magnetic_order": "ferromagnetic", "kind_of_order_is_decided_in_this_method": false}, "notes_on_the_results": {"notes": ["Part of Yb 5d lies far down, among the s bands, which pull its lower mark down to −10.3 eV, and can pull its centre too, which comes out at −3.68 eV, so neither is given as a value.", "Within 1.5 eV of the Fermi level the density of states, per eV and atom and averaged over about 0.1 eV, is highest (11.43) at −0.65 eV. It stays above half of that from −0.78 to −0.48 eV. Within 1.5 eV of the Fermi level it is lowest (0.21) at +1.35 eV.", "The remaining notes are on the crystal's structure and ground state.", "The magnetic order is undecided, since the lowest states are too close to rank with confidence. DFT often gives a metal weak moments that the real one lacks, so this one's may not be real.", "Spin–orbit coupling takes the ground state's density of states at the Fermi level from 1.48 to 2.21 per eV per atom. So large a change may come from a sharp peak, and is then unreliable.", "Spin–orbit coupling takes the ground state's largest spin moment from 0.28 to 0.19 μB."]}, "run_times": {"this_property": ["Our DFT code, r²SCAN single point with density of states (12 atoms, 200 k-points, 1,215-point k-mesh for the density of states, spin-polarised): 2.6 min on 16 vCPUs (AMD EPYC)."]}}